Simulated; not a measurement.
{"material": "amorphous P₀.₉B₀.₁O₂.₄ on Ge", "family": "amorphous insulators on silicon, germanium and other cubic channels", "design": {"channel": "Ge", "host": "P", "guest": "B", "share": 0.1, "nitrogen": 0}, "what": "one periodic stack of amorphous P₀.₉B₀.₁O₂.₄ and Ge(001), with two interfaces", "formula": "B4Ge88O112P36", "method": "A stack is periodic, with two abrupt interfaces on Ge(001), and has no native oxide, interlayer, hydrogen or fixed charge. The insulator has just enough extra anions to take the electrons of the faces' cut bonds. The insulator was melted and quenched between the faces by the learned potential PET-MAD, with every mass set to 25 u, under restraints that keep the channel whole, its back bonds free of anions, the anions apart and the film unpolarised. Then r²SCAN relaxed it for up to about eight steps at one k-point, with the channel's inner planes held, and lined up the two sides by the potentials at their atoms. The insulator's edges are medians over 5 cells of the glass alone, which PET-MAD quenched and r²SCAN relaxed. They are from PBE0 with 1/ε∞ of exact exchange, in one snapshot of PET-MAD's zero-point and 300 K vibrations. The channel's edges are HSE06's at r²SCAN's lattice, with the valence edge raised as spin–orbit coupling raises r²SCAN's. The code is our DFT code, but for the channel's lattice and spin–orbit shift and the glass's ε∞, which are VASP's.", "check_against_measurements": {"summary": "This method failed its check, against internal photoemission from one group on 12 channels and photoemission from seven groups on silicon. Between channels, a change in the insulator's conduction edge over the channel's valence edge was 0.68 eV off (root mean square), where 0.5 was allowed and predicting no change gives 0.70. A change of insulator was 0.69 eV off for electrons, against 0.64, and 0.87 for holes, against 0.92. Without silica, both were about twice as far off as predicting no change. Against internal photoemission, the conduction edges of insulators other than silica lay 0.5 eV too low on silicon, on average, and 0.5 eV too high on germanium. Barriers for holes were 0.7 eV too high on average, and Al₂O₃'s and HfO₂'s on silicon 0.9 to 2.3 eV too high. Nine of the alloy channels weren't compared, SiGe among them. The channel's gap, which the barrier for electrons subtracts, is unchecked, as are the density, the permittivity and the bonds.", "properties": {}}, "caveats": ["The potential feels no long-range field, and it sets where the ions near the interface end up, and so the interface's dipole. Melting eight pairs again in r²SCAN moved their mean barriers by up to 0.7 eV, and the standard errors leave that out.", "A stack has a gap if r²SCAN gives it over 0.3 eV at its one k-point. The others are averaged in, and the mean is unsound if they are the majority.", "By our own rule, a cell is partly crystallised if its cations' strongest Bragg peak is over half a perfect crystal's. Glassy ones have 0.15 to 0.4 of it, and some lie between.", "The hybrid's gaps of these glasses can miss those of real films by about 2 eV either way. Silica's is 9.9 eV against a measured 8.9 (Afanas'ev and Stesmans, 2000)."], "this_stack": {"electron_barrier_ev": 4.46, "hole_barrier_ev": 4.546, "r2scan_gap_at_one_k_point_ev": 0.424}, "mean_of_all_stacks": {"electron_barrier_ev": 4.708, "hole_barrier_ev": 4.3, "percent_with_a_gap": 60.0}, "partly_crystallised": false, "strongest_bragg_peak_of_the_cations": 0.205, "mean_atom_of_the_channel_faces": {"bonds_to_insulator_anions": 2.25, "bonds_to_insulator_cations": 0.0, "bonds_along_the_face": 0.0, "share_with_under_four_bonds": 0.062}, "largest_force_left_ev_angstrom": 0.542, "quench_ps": 14.4, "structure_from_learned_potential": {"lattice_angstrom": [[11.361, 0.0, 0.0], [0.0, 11.361, 0.0], [0.0, 0.0, 36.456]], "sites_fractional": [["Ge", 0.0251, 0.0297, 0.3891], ["Ge", 0.242, 0.2373, 0.3864], ["Ge", 0.988, 0.5199, 0.393], ["Ge", 0.2276, 0.7141, 0.3893], ["Ge", 0.443, 0.9368, 0.3888], ["Ge", 0.8077, 0.279, 0.3996], ["Ge", 0.5343, 0.5117, 0.3811], ["Ge", 0.7229, 0.7314, 0.3748], ["Ge", 0.1155, 0.3831, 0.3539], ["Ge", 0.3926, 0.1222, 0.3529], ["Ge", 0.1302, 0.8753, 0.3536], ["Ge", 0.3752, 0.6209, 0.3486], ["Ge", 0.6486, 0.3593, 0.3497], ["Ge", 0.8744, 0.1336, 0.3513], ["Ge", 0.61, 0.8878, 0.3475], ["Ge", 0.8807, 0.6252, 0.3454], ["Ge", 0.002, 0.2531, 0.3121], ["Ge", 0.2554, 0.0035, 0.3135], ["Ge", 0.0056, 0.7571, 0.3117], ["Ge", 0.2466, 0.4953, 0.3124], ["Ge", 0.5046, 0.2529, 0.312], ["Ge", 0.7507, 0.004, 0.3123], ["Ge", 0.4976, 0.7494, 0.31], ["Ge", 0.7516, 0.4982, 0.3101], ["Ge", 0.125, 0.125, 0.2727], ["Ge", 0.375, 0.375, 0.2727], ["Ge", 0.125, 0.625, 0.2727], ["Ge", 0.375, 0.875, 0.2727], ["Ge", 0.625, 0.125, 0.2727], ["Ge", 0.875, 0.375, 0.2727], ["Ge", 0.625, 0.625, 0.2727], ["Ge", 0.875, 0.875, 0.2727], ["Ge", 0.0, 0.0, 0.2337], ["Ge", 0.25, 0.25, 0.2337], ["Ge", 0.0, 0.5, 0.2337], ["Ge", 0.25, 0.75, 0.2337], ["Ge", 0.5, 0.0, 0.2337], ["Ge", 0.75, 0.25, 0.2337], ["Ge", 0.5, 0.5, 0.2337], ["Ge", 0.75, 0.75, 0.2337], ["Ge", 0.125, 0.375, 0.1948], ["Ge", 0.375, 0.125, 0.1948], ["Ge", 0.125, 0.875, 0.1948], ["Ge", 0.375, 0.625, 0.1948], ["Ge", 0.625, 0.375, 0.1948], ["Ge", 0.875, 0.125, 0.1948], ["Ge", 0.625, 0.875, 0.1948], ["Ge", 0.875, 0.625, 0.1948], ["Ge", 0.0, 0.25, 0.1558], ["Ge", 0.25, 0.0, 0.1558], ["Ge", 0.0, 0.75, 0.1558], ["Ge", 0.25, 0.5, 0.1558], ["Ge", 0.5, 0.25, 0.1558], ["Ge", 0.75, 0.0, 0.1558], ["Ge", 0.5, 0.75, 0.1558], ["Ge", 0.75, 0.5, 0.1558], ["Ge", 0.125, 0.125, 0.1169], ["Ge", 0.375, 0.375, 0.1169], ["Ge", 0.125, 0.625, 0.1169], ["Ge", 0.375, 0.875, 0.1169], ["Ge", 0.625, 0.125, 0.1169], ["Ge", 0.875, 0.375, 0.1169], ["Ge", 0.625, 0.625, 0.1169], ["Ge", 0.875, 0.875, 0.1169], ["Ge", 0.0047, 0.9932, 0.0763], ["Ge", 0.2582, 0.2441, 0.0765], ["Ge", 0.998, 0.5024, 0.0772], ["Ge", 0.2561, 0.747, 0.0771], ["Ge", 0.4931, 0.0116, 0.0759], ["Ge", 0.7529, 0.2504, 0.0752], ["Ge", 0.5118, 0.4889, 0.0785], ["Ge", 0.7506, 0.7518, 0.079], ["Ge", 0.1422, 0.3839, 0.0407], ["Ge", 0.3509, 0.1039, 0.0308], ["Ge", 0.1207, 0.8539, 0.0358], ["Ge", 0.3889, 0.6175, 0.0431], ["Ge", 0.6178, 0.361, 0.0322], ["Ge", 0.888, 0.1278, 0.0372], ["Ge", 0.6316, 0.8877, 0.0423], ["Ge", 0.8414, 0.6033, 0.0401], ["Ge", 0.0375, 0.2431, 0.0027], ["Ge", 0.1647, 0.9926, 0.9827], ["Ge", 0.9918, 0.6981, 0.0025], ["Ge", 0.2899, 0.4873, 0.9999], ["Ge", 0.4623, 0.2566, 0.9922], ["Ge", 0.7693, 0.9896, 0.0001], ["Ge", 0.5261, 0.7388, 0.009], ["Ge", 0.6944, 0.5148, 0.9853], ["P", 0.4974, 0.4259, 0.4673], ["P", 0.4627, 0.5001, 0.6764], ["P", 0.94, 0.1266, 0.4595], ["P", 0.5616, 0.8258, 0.8946], ["O", 0.0115, 0.497, 0.9203], ["O", 0.1533, 0.4304, 0.458], ["O", 0.323, 0.5228, 0.6761], ["O", 0.1528, 0.8517, 0.5185], ["P", 0.2523, 0.3526, 0.4653], ["P", 0.6968, 0.5599, 0.4993], ["P", 0.2137, 0.0739, 0.7854], ["O", 0.9073, 0.8748, 0.9064], ["O", 0.5745, 0.5344, 0.8719], ["O", 0.5633, 0.5082, 0.7786], ["O", 0.428, 0.8125, 0.9754], ["O", 0.0132, 0.031, 0.8556], ["O", 0.6252, 0.1126, 0.4681], ["O", 0.7042, 0.9007, 0.4686], ["P", 0.1942, 0.7633, 0.7217], ["O", 0.6982, 0.6742, 0.4671], ["O", 0.6921, 0.3271, 0.7662], ["O", 0.3084, 0.8818, 0.4724], ["O", 0.5291, 0.7759, 0.7927], ["P", 0.27, 0.255, 0.9027], ["O", 0.3266, 0.2706, 0.7111], ["O", 0.0561, 0.6643, 0.4972], ["O", 0.7682, 0.4674, 0.4824], ["B", 0.2894, 0.6049, 0.9273], ["O", 0.1162, 0.6427, 0.7333], ["O", 0.5435, 0.3001, 0.4756], ["B", 0.5747, 0.748, 0.8249], ["B", 0.5295, 0.8042, 0.7568], ["O", 0.4883, 0.4659, 0.7174], ["O", 0.0371, 0.9684, 0.9538], ["P", 0.2181, 0.5971, 0.6612], ["O", 0.106, 0.1561, 0.546], ["O", 0.9178, 0.2268, 0.4316], ["P", 0.9315, 0.2672, 0.824], ["O", 0.9209, 0.36, 0.7976], ["P", 0.1449, 0.1663, 0.5087], ["O", 0.2096, 0.0501, 0.4927], ["O", 0.4474, 0.8884, 0.9115], ["O", 0.981, 0.0164, 0.4365], ["P", 0.6928, 0.1986, 0.9565], ["O", 0.0957, 0.0537, 0.7723], ["O", 0.5167, 0.79, 0.8558], ["P", 0.2652, 0.9382, 0.5101], ["P", 0.2126, 0.5334, 0.5797], ["O", 0.0809, 0.4446, 0.8576], ["O", 0.3146, 0.7067, 0.4314], ["O", 0.4093, 0.5517, 0.9166], ["O", 0.1146, 0.8628, 0.7193], ["O", 0.7154, 0.6049, 0.7002], ["O", 0.6411, 0.6632, 0.9861], ["O", 0.1447, 0.1481, 0.9825], ["P", 0.002, 0.7054, 0.4583], ["O", 0.2193, 0.7213, 0.6758], ["O", 0.2097, 0.5693, 0.8985], ["O", 0.2982, 0.2771, 0.4326], ["P", 0.9459, 0.8695, 0.9443], ["O", 0.3284, 0.2024, 0.9346], ["O", 0.8537, 0.0969, 0.4874], ["O", 0.2245, 0.6046, 0.6195], ["O", 0.5017, 0.9176, 0.7464], ["O", 0.8705, 0.2824, 0.8636], ["O", 0.0855, 0.4166, 0.734], ["O", 0.2734, 0.9435, 0.9477], ["P", 0.1145, 0.1227, 0.8541], ["O", 0.4392, 0.3317, 0.7688], ["O", 0.6819, 0.2756, 0.4286], ["O", 0.8484, 0.8779, 0.9761], ["O", 0.1501, 0.1183, 0.3981], ["O", 0.5546, 0.5195, 0.4908], ["O", 0.1575, 0.6686, 0.5577], ["O", 0.9534, 0.5979, 0.4388], ["P", 0.3578, 0.7505, 0.4687], ["O", 0.7977, 0.5711, 0.8784], ["O", 0.1794, 0.3576, 0.9168], ["O", 0.6227, 0.6313, 0.3947], ["O", 0.9802, 0.3358, 0.965], ["O", 0.3479, 0.9474, 0.5399], ["O", 0.5661, 0.7222, 0.7319], ["P", 0.962, 0.4684, 0.9588], ["O", 0.3287, 0.5209, 0.5632], ["O", 0.653, 0.8042, 0.6707], ["O", 0.7552, 0.2653, 0.9856], ["O", 0.8575, 0.4247, 0.3966], ["O", 0.759, 0.2287, 0.9189], ["O", 0.2765, 0.6809, 0.4987], ["P", 0.7548, 0.2092, 0.8762], ["O", 0.7029, 0.063, 0.9609], ["O", 0.0656, 0.2321, 0.8336], ["O", 0.8917, 0.7792, 0.4749], ["O", 0.7298, 0.0305, 0.4109], ["P", 0.6166, 0.7046, 0.6923], ["O", 0.084, 0.7831, 0.4385], ["O", 0.495, 0.4534, 0.4265], ["O", 0.6467, 0.2398, 0.8578], ["O", 0.5705, 0.7025, 0.9164], ["O", 0.0019, 0.7472, 0.9556], ["O", 0.2526, 0.5776, 0.963], ["O", 0.8021, 0.0777, 0.8718], ["O", 0.0303, 0.5404, 0.9876], ["O", 0.8816, 0.1406, 0.812], ["O", 0.7919, 0.79, 0.4162], ["P", 0.7016, 0.5639, 0.8526], ["O", 0.6133, 0.4941, 0.9385], ["O", 0.1104, 0.4569, 0.5801], ["P", 0.3574, 0.841, 0.9411], ["P", 0.1619, 0.7139, 0.5197], ["P", 0.8178, 0.6218, 0.7302], ["P", 0.5398, 0.5666, 0.9127], ["O", 0.5153, 0.6293, 0.6727], ["P", 0.3675, 0.2348, 0.7468], ["P", 0.7656, 0.783, 0.4572], ["O", 0.776, 0.5382, 0.7629], ["O", 0.136, 0.59, 0.3906], ["P", 0.0609, 0.5293, 0.7176], ["O", 0.8318, 0.503, 0.9576], ["O", 0.3115, 0.7554, 0.738], ["P", 0.8791, 0.028, 0.8388], ["O", 0.8395, 0.7415, 0.7416], ["O", 0.1572, 0.1492, 0.8923], ["O", 0.7142, 0.4621, 0.8233], ["O", 0.6655, 0.8971, 0.898], ["O", 0.2983, 0.7365, 0.9231], ["O", 0.5615, 0.2292, 0.9522], ["P", 0.6903, 0.4453, 0.7806], ["O", 0.3153, 0.9852, 0.776], ["O", 0.3937, 0.3901, 0.9798], ["P", 0.1238, 0.4657, 0.8943], ["O", 0.4549, 0.1258, 0.7472], ["O", 0.0584, 0.1855, 0.4761], ["O", 0.2393, 0.2652, 0.4994], ["O", 0.5036, 0.4179, 0.6492], ["O", 0.3193, 0.2851, 0.8669], ["O", 0.3657, 0.4236, 0.4798], ["O", 0.1048, 0.533, 0.674], ["O", 0.2706, 0.1982, 0.7765], ["O", 0.3432, 0.5371, 0.768], ["O", 0.845, 0.9188, 0.8223], ["B", 0.6261, 0.2298, 0.4573], ["P", 0.4558, 0.0137, 0.7736], ["O", 0.4819, 0.74, 0.4762], ["P", 0.6516, 0.0056, 0.4423], ["O", 0.6711, 0.6744, 0.8286], ["O", 0.6996, 0.6186, 0.5345], ["O", 0.9222, 0.5528, 0.711], ["P", 0.4451, 0.4681, 0.759], ["O", 0.5278, 0.9615, 0.432], ["O", 0.5124, 0.0279, 0.8089], ["O", 0.217, 0.0741, 0.8304]]}, "structure_after_r2scan": {"lattice_angstrom": [[11.361, 0.0, 0.0], [0.0, 11.361, 0.0], [0.0, 0.0, 36.456]], "sites_fractional": [["Ge", 0.0238, 0.0321, 0.3902], ["Ge", 0.2383, 0.2361, 0.3845], ["Ge", 0.9837, 0.515, 0.3949], ["Ge", 0.2219, 0.7109, 0.3919], ["Ge", 0.4346, 0.9362, 0.3913], ["Ge", 0.7992, 0.2654, 0.402], ["Ge", 0.5309, 0.5126, 0.3829], ["Ge", 0.7168, 0.732, 0.3766], ["Ge", 0.115, 0.3837, 0.3536], ["Ge", 0.3903, 0.1194, 0.3536], ["Ge", 0.1284, 0.8745, 0.3546], ["Ge", 0.3715, 0.6216, 0.3497], ["Ge", 0.6417, 0.364, 0.3489], ["Ge", 0.8716, 0.1322, 0.3515], ["Ge", 0.6044, 0.8894, 0.3499], ["Ge", 0.8767, 0.6264, 0.3478], ["Ge", 0.0006, 0.2531, 0.3128], ["Ge", 0.2542, 0.0027, 0.3138], ["Ge", 0.0038, 0.7548, 0.3124], ["Ge", 0.2464, 0.4952, 0.3123], ["Ge", 0.5017, 0.2494, 0.3123], ["Ge", 0.7474, 0.0006, 0.3131], ["Ge", 0.4979, 0.7487, 0.3112], ["Ge", 0.7525, 0.499, 0.3108], ["Ge", 0.125, 0.125, 0.2727], ["Ge", 0.375, 0.375, 0.2727], ["Ge", 0.125, 0.625, 0.2727], ["Ge", 0.375, 0.875, 0.2727], ["Ge", 0.625, 0.125, 0.2727], ["Ge", 0.875, 0.375, 0.2727], ["Ge", 0.625, 0.625, 0.2727], ["Ge", 0.875, 0.875, 0.2727], ["Ge", 0.0, 0.0, 0.2337], ["Ge", 0.25, 0.25, 0.2337], ["Ge", 0.0, 0.5, 0.2337], ["Ge", 0.25, 0.75, 0.2337], ["Ge", 0.5, 0.0, 0.2337], ["Ge", 0.75, 0.25, 0.2337], ["Ge", 0.5, 0.5, 0.2337], ["Ge", 0.75, 0.75, 0.2337], ["Ge", 0.125, 0.375, 0.1948], ["Ge", 0.375, 0.125, 0.1948], ["Ge", 0.125, 0.875, 0.1948], ["Ge", 0.375, 0.625, 0.1948], ["Ge", 0.625, 0.375, 0.1948], ["Ge", 0.875, 0.125, 0.1948], ["Ge", 0.625, 0.875, 0.1948], ["Ge", 0.875, 0.625, 0.1948], ["Ge", 0.0, 0.25, 0.1558], ["Ge", 0.25, 0.0, 0.1558], ["Ge", 0.0, 0.75, 0.1558], ["Ge", 0.25, 0.5, 0.1558], ["Ge", 0.5, 0.25, 0.1558], ["Ge", 0.75, 0.0, 0.1558], ["Ge", 0.5, 0.75, 0.1558], ["Ge", 0.75, 0.5, 0.1558], ["Ge", 0.125, 0.125, 0.1169], ["Ge", 0.375, 0.375, 0.1169], ["Ge", 0.125, 0.625, 0.1169], ["Ge", 0.375, 0.875, 0.1169], ["Ge", 0.625, 0.125, 0.1169], ["Ge", 0.875, 0.375, 0.1169], ["Ge", 0.625, 0.625, 0.1169], ["Ge", 0.875, 0.875, 0.1169], ["Ge", 0.0029, 0.9935, 0.077], ["Ge", 0.2554, 0.2453, 0.0766], ["Ge", 0.9958, 0.5041, 0.0778], ["Ge", 0.2527, 0.7501, 0.0783], ["Ge", 0.4897, 0.0127, 0.0768], ["Ge", 0.7482, 0.2543, 0.0758], ["Ge", 0.51, 0.4905, 0.0786], ["Ge", 0.7499, 0.7516, 0.0795], ["Ge", 0.136, 0.385, 0.0411], ["Ge", 0.3447, 0.1024, 0.0311], ["Ge", 0.116, 0.8513, 0.0366], ["Ge", 0.384, 0.6206, 0.0447], ["Ge", 0.6091, 0.3581, 0.0317], ["Ge", 0.8813, 0.1285, 0.0391], ["Ge", 0.6254, 0.8857, 0.0441], ["Ge", 0.8356, 0.6004, 0.0405], ["Ge", 0.0274, 0.2439, 0.0049], ["Ge", 0.1656, 0.9954, 0.9871], ["Ge", 0.9856, 0.6952, 0.0045], ["Ge", 0.2846, 0.491, 0.0026], ["Ge", 0.4465, 0.254, 0.9904], ["Ge", 0.7619, 0.9898, 0.0044], ["Ge", 0.52, 0.7402, 0.0102], ["Ge", 0.6871, 0.5159, 0.9869], ["P", 0.4885, 0.4234, 0.4681], ["P", 0.4642, 0.4805, 0.6696], ["P", 0.9273, 0.1097, 0.4642], ["P", 0.5386, 0.8227, 0.8891], ["O", 0.0017, 0.492, 0.921], ["O", 0.1445, 0.4168, 0.4572], ["O", 0.3214, 0.4965, 0.6728], ["O", 0.1321, 0.839, 0.5237], ["P", 0.2481, 0.3437, 0.4629], ["P", 0.6885, 0.5449, 0.4946], ["P", 0.2072, 0.058, 0.7914], ["O", 0.8861, 0.8862, 0.9138], ["O", 0.5573, 0.5306, 0.8721], ["O", 0.5582, 0.4721, 0.7708], ["O", 0.4241, 0.8204, 0.9772], ["O", 0.016, 0.0335, 0.8638], ["O", 0.6317, 0.1147, 0.4689], ["O", 0.692, 0.8983, 0.4705], ["P", 0.2158, 0.763, 0.7187], ["O", 0.6778, 0.6781, 0.4718], ["O", 0.6911, 0.2905, 0.7773], ["O", 0.2859, 0.8784, 0.4773], ["O", 0.4455, 0.7562, 0.7923], ["P", 0.2698, 0.2608, 0.9095], ["O", 0.2858, 0.2542, 0.7097], ["O", 0.0389, 0.6515, 0.5001], ["O", 0.7359, 0.4609, 0.4679], ["B", 0.2828, 0.6126, 0.9305], ["O", 0.1136, 0.6735, 0.7322], ["O", 0.5376, 0.2976, 0.4749], ["B", 0.5087, 0.7334, 0.8214], ["B", 0.4424, 0.767, 0.7532], ["O", 0.494, 0.4208, 0.708], ["O", 0.0344, 0.9652, 0.959], ["P", 0.2213, 0.5821, 0.662], ["O", 0.0999, 0.1875, 0.5467], ["O", 0.8669, 0.2093, 0.4429], ["P", 0.9306, 0.2604, 0.828], ["O", 0.92, 0.3541, 0.802], ["P", 0.1304, 0.1694, 0.5089], ["O", 0.1715, 0.0376, 0.4984], ["O", 0.4421, 0.8943, 0.9125], ["O", 0.9733, 0.014, 0.4365], ["P", 0.6853, 0.1921, 0.9586], ["O", 0.0872, 0.0281, 0.7824], ["O", 0.468, 0.7749, 0.8556], ["P", 0.2391, 0.9322, 0.515], ["P", 0.1713, 0.5187, 0.5822], ["O", 0.0886, 0.4423, 0.8602], ["O", 0.3097, 0.7092, 0.4345], ["O", 0.3995, 0.555, 0.9193], ["O", 0.175, 0.8827, 0.7145], ["O", 0.7049, 0.6068, 0.7043], ["O", 0.6365, 0.6658, 0.9879], ["O", 0.1347, 0.1495, 0.9857], ["P", 0.988, 0.6978, 0.461], ["O", 0.2466, 0.7045, 0.6782], ["O", 0.1977, 0.5774, 0.9034], ["O", 0.3029, 0.2816, 0.429], ["P", 0.9386, 0.8717, 0.9497], ["O", 0.3237, 0.2111, 0.9432], ["O", 0.8664, 0.0559, 0.495], ["O", 0.2136, 0.5963, 0.621], ["O", 0.4646, 0.8897, 0.743], ["O", 0.8663, 0.2752, 0.8671], ["O", 0.0728, 0.4525, 0.7448], ["O", 0.2694, 0.9494, 0.9498], ["P", 0.117, 0.1245, 0.86], ["O", 0.4322, 0.2985, 0.7612], ["O", 0.6544, 0.2666, 0.4224], ["O", 0.8493, 0.8764, 0.9842], ["O", 0.1387, 0.13, 0.4014], ["O", 0.5418, 0.514, 0.4944], ["O", 0.1403, 0.6538, 0.5603], ["O", 0.9414, 0.5911, 0.4409], ["P", 0.3425, 0.7504, 0.473], ["O", 0.7675, 0.6105, 0.8702], ["O", 0.1792, 0.3646, 0.9221], ["O", 0.6213, 0.6287, 0.3972], ["O", 0.9687, 0.333, 0.9665], ["O", 0.3208, 0.9471, 0.5448], ["O", 0.5312, 0.693, 0.7351], ["P", 0.9526, 0.4656, 0.9598], ["O", 0.2773, 0.4773, 0.564], ["O", 0.6218, 0.8019, 0.6786], ["O", 0.746, 0.2588, 0.9881], ["O", 0.8667, 0.404, 0.3985], ["O", 0.7571, 0.2166, 0.9219], ["O", 0.2589, 0.6738, 0.5011], ["P", 0.7511, 0.1998, 0.8789], ["O", 0.6912, 0.0565, 0.9645], ["O", 0.0649, 0.2315, 0.8392], ["O", 0.8776, 0.7698, 0.4786], ["O", 0.7216, 0.0198, 0.4116], ["P", 0.5937, 0.6946, 0.6978], ["O", 0.0722, 0.7773, 0.4431], ["O", 0.4857, 0.4599, 0.4283], ["O", 0.6416, 0.2319, 0.8617], ["O", 0.5581, 0.7069, 0.9147], ["O", 0.9912, 0.7454, 0.9577], ["O", 0.2506, 0.5892, 0.9671], ["O", 0.7993, 0.0694, 0.8741], ["O", 0.0226, 0.5368, 0.9883], ["O", 0.888, 0.1321, 0.8163], ["O", 0.7836, 0.7838, 0.4194], ["P", 0.67, 0.5751, 0.8474], ["O", 0.6056, 0.5016, 0.939], ["O", 0.0583, 0.4666, 0.5908], ["P", 0.3537, 0.8478, 0.9426], ["P", 0.144, 0.7022, 0.5223], ["P", 0.8013, 0.6088, 0.736], ["P", 0.5296, 0.57, 0.9129], ["O", 0.5099, 0.6103, 0.6727], ["P", 0.3407, 0.2099, 0.7425], ["P", 0.7533, 0.7796, 0.4599], ["O", 0.7743, 0.4862, 0.7557], ["O", 0.131, 0.5877, 0.3952], ["P", 0.0543, 0.5525, 0.7214], ["O", 0.8232, 0.5017, 0.9584], ["O", 0.3234, 0.7316, 0.7413], ["P", 0.8858, 0.0204, 0.8434], ["O", 0.8056, 0.7111, 0.7593], ["O", 0.1622, 0.1551, 0.898], ["O", 0.6979, 0.4668, 0.8214], ["O", 0.6436, 0.8906, 0.8831], ["O", 0.2936, 0.7427, 0.9255], ["O", 0.5559, 0.2267, 0.9527], ["P", 0.6841, 0.4165, 0.7809], ["O", 0.3068, 0.9685, 0.7833], ["O", 0.3952, 0.3997, 0.9837], ["P", 0.1212, 0.4682, 0.8976], ["O", 0.416, 0.0948, 0.7383], ["O", 0.0408, 0.1863, 0.4769], ["O", 0.2385, 0.2443, 0.4936], ["O", 0.5001, 0.4133, 0.6382], ["O", 0.3275, 0.2898, 0.875], ["O", 0.3566, 0.416, 0.4804], ["O", 0.1049, 0.5359, 0.6793], ["O", 0.2562, 0.18, 0.7765], ["O", 0.3436, 0.5057, 0.7542], ["O", 0.8645, 0.9075, 0.8275], ["B", 0.615, 0.2272, 0.4548], ["P", 0.4422, 0.9939, 0.7683], ["O", 0.4642, 0.7433, 0.4838], ["P", 0.6441, 0.0035, 0.4435], ["O", 0.6095, 0.6639, 0.8207], ["O", 0.7252, 0.574, 0.5316], ["O", 0.9195, 0.5829, 0.7129], ["P", 0.4454, 0.4318, 0.7489], ["O", 0.5164, 0.9684, 0.4352], ["O", 0.5197, 0.0259, 0.7982], ["O", 0.2197, 0.0773, 0.836]]}, "definitions": "The barrier for holes is the channel's valence edge less the insulator's, and that for electrons is the insulator's conduction edge less the channel's. By our own rule, the glass's valence edge passes over one filled level for every 20 anions, which in oxides usually puts it 0.2 to 0.7 eV under the highest, and with nitrogen can put it further. Its conduction edge passes over up to as many empty levels that are spread over fewer than ten atoms.", "run_times": ["r²SCAN and HSE06 on the channel's crystal in our DFT code (8 atoms): 44 s on 16 vCPUs (Intel Xeon).", "melt, quench and vibrations of the glass with PET-MAD, 6 runs (109 atoms): 2,769 to 3,545 s each on 4 vCPUs (AMD EPYC).", "r²SCAN relaxation of the glass in our DFT code, 5 runs (109 atoms): 585 to 1,845 s each on 16 vCPUs (AMD EPYC, Intel Xeon).", "levels of the glass in our DFT code, once with HSE06 and twice with dielectric-dependent PBE0, 5 runs (109 atoms): 256 to 562 s each on 16 vCPUs (AMD EPYC, Intel Xeon).", "r²SCAN relaxation of the glass in our DFT code, with no result: 3,229 s on 16 vCPUs (Intel Xeon).", "melt and quench of the insulator on the channel with PET-MAD, 10 runs (240 atoms): 537 to 1,461 s each on 16 vCPUs (AMD EPYC, Intel Xeon).", "r²SCAN relaxation of the stack in our DFT code, 10 runs (240 atoms): 346 to 1,359 s each on 16 vCPUs (AMD EPYC, Intel Xeon)."]}